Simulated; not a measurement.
{"formula": "ZrS2", "space_group": "P-3m1", "property": "point defect", "of": {"defect": "Cl on S's site"}, "method": {"name": "HSE06 supercell at one k-point, with the atoms relaxed from where r²SCAN+rVV10 left them after a search in PBEsol, and corrected for its size, with r²SCAN+rVV10's changes of energy in a larger supercell of 108 atoms", "program": "VASP 6.6.1, with our DFT code for the band gap and the permittivities, and pydefect 0.10.1 for the correction", "known_error": "Twenty donors' levels were 0.13 eV from measured ones on average, but the eight deeper than 0.1 eV were 0.3 off and the worst 1.2; those tests had no larger supercell and no relaxation in the hybrid."}, "notes": ["Charges from +1 to −1 were calculated, in a supercell of 54 atoms whose images lie 11.0 Å apart. There, at one mean-value k-point, away from Γ, VASP relaxed seven defect structures with PBEsol, and then, with r²SCAN+rVV10, the best at each charge that the defect held. A relaxation stops, often at its first step in the second functional, once it is predicted to gain under 4 meV more in the first or 8 meV in the second, and that gain is counted. One that runs out of steps may have up to 50 meV left. The size correction (after Kumagai and Oba) uses a static permittivity of 6 to 43 by axis.", "Only the nearest neighbours are listed, so longer bonds may be left out.", "The remaining notes are on the crystal's structure and ground state.", "The gap in r²SCAN+rVV10 is typically 20 to 30% too narrow, by our tests."], "caution": "Some of these results are doubtful; see the notes after them.", "values": {"host_band_gap_eV": 1.71, "stable_charges": [1, 0], "transition_levels": [{"charges": "+1/0", "above_valence_band_eV": null, "below_conduction_band_eV": null}]}, "structure": {"cell": {"a": 3.674, "c": 5.862}, "sites": [["Zr", "1a", 0, 0, 0], ["S", "2d", "1/3", "2/3", 0.2461]], "relaxed_in": "r²SCAN+rVV10", "starting_structure": "a calculated one from the Materials Project"}, "ground_state": {"method": "r²SCAN+rVV10", "program": "our DFT code", "energy_above_hull_meV_per_atom": 0, "magnetic_order": "none"}, "notes_on_the_results": {"notes": ["VASP then relaxed the perfect cell and two of the defect's structures in HSE06, on the same lattice but without dispersion forces. The perfect cell's atoms moved by up to 0.02 Å, which gained 0.05 eV, and the defect's structures were given the same moves beforehand. The valence-band top is the perfect cell's highest level, moved by r²SCAN's step from its k-point to the true top. The gap of 1.71 eV is HSE06's by our DFT code on r²SCAN's structure, plus the 0.04 eV by which relaxing widened it at the cell's k-point.", "A carrier is widely spread in the hybrid. In so small a cell its exchange with itself and the size correction then make its level too deep, so that isn't settled.", "With r²SCAN+rVV10, VASP also relaxed the states that are stable or nearly so in a larger supercell, of 108 atoms whose images lie 14.0 Å apart, and corrected them likewise. That changed their energies by −0.07 eV at +1 and −0.09 eV at 0. HSE06 wasn't run in that cell, and its energies at those charges are given the same changes.", "As the Fermi level rises through the gap, the defect's charge goes from +1 to 0. (+1/0) isn't settled, and came out 1.59 eV above the valence-band top and 0.13 eV below the conduction-band bottom. No negative state was found to be stable in the gap.", "Counting from the valence-band top, the study from r²SCAN+rVV10's energies, in HSE06's gap of 1.67 eV on r²SCAN's structure, has (+1/0) shallow, about 0.019 eV from the conduction-band bottom by a hydrogen-like model.", "At a charge of +1, it has 3 Zr at 2.70 Å, where S had 3 Zr at 2.56 Å. At a charge of 0, with one unpaired electron and 86% of the atoms' spin on eight Zr, it has 3 Zr at 2.71 Å, where S had 3 Zr at 2.56 Å.", "The defect's own relaxation in HSE06 gained 0.00 eV at +1 and 0.01 eV at 0. At a charge of 0 a carrier has a wide orbital, which in so small a cell gains up to 0.11 eV too much by exchange with itself, so it may be bound that much less."]}, "run_times": {"this_property": ["Our DFT code, r²SCAN single point, 2 runs (3 atoms): 5 s (144 k-points) and 6 s (700 k-points) on 4 vCPUs (AMD EPYC).", "Our DFT code, r²SCAN single point with band energies, 3 runs (3 atoms): from 3 s (144 k-points, bands at 41 k-points) to 6 s (144 k-points, bands at 127 k-points) on 4 vCPUs (AMD EPYC), summing to 13 s.", "Our DFT code, HSE06 single point with band energies (3 atoms, 288 k-points, bands at 3 k-points): 21 s on 16 vCPUs (AMD EPYC).", "Our DFT code, r²SCAN DFPT Γ-point phonons, permittivity and Born charges with their ground state (3 atoms, 288 k-points, 288-point k-mesh for the density and further k-points of its own for the field's response): 17 s on 4 vCPUs (AMD EPYC).", "pydefect, finite-size charge corrections, 9 runs: 2 to 3 s each on 4 vCPUs, summing to 19 s.", "Its runs, timed or not, include those on the perfect crystal, and the semilocal search for the defect's structures."]}}